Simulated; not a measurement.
{"material": "amorphous SiO₂/largely crystalline HfO₂ with an oxide layer of 75% Pm and 25% Lu", "family": "dipole layers between amorphous silica and largely crystalline hafnia", "design": {"dopant": "Pm", "codopant": "Lu", "share": 25}, "added_cations_1e14_per_cm2": {"Lu": 1.81, "Pm": 5.44}, "method": "Learned potentials made this structure. NEP89 quenched the two films, and PET-MAD relaxed them, and then, with every mass set to 25 u, melted the middle of the stack at 5000 K, held it at 3200 K for 4.5 ps, cooled it to 1400 K in 9 ps and then to 100 K, and relaxed it. r²SCAN in our DFT code at 500 eV (PAW, Γ point, dipole correction) then relaxed it for up to 12 steps, towards 0.12 eV/Å. Atoms tagged 0 stayed where the potentials put them, and those tagged 2 moved as one body. The undoped stacks' and crystalline oxides' values were calculated beforehand in our DFT code, with the same PAW files. A threshold shift is the vacuum step of a blank, which is the same stack with a layer of HfO₂, less this stack's. The learned potential is poor for open 4f shells, so it melted La in place of Pm, and only the DFT relaxation tells the two apart. There Pm is trivalent, with its 4f electrons held in the core, so their levels are left out of the gap.", "check_against_measurements": "This method missed its check: for six elements, differences between mean shifts were 0.32 V off, where 0.25 was allowed and predicting no change gives 0.44. That supports a large change's direction, and not its size. The other quantities are unchecked. No measured shift was compared for Lu. No measured shift was compared for Pm.", "limits": "There is no silicon channel, gate metal or fixed charge, and the layer was put at the interface by hand. The potentials have no explicit long-range electrostatics. PET-MAD's energies favour large dipoles more than r²SCAN's do, so it probably exaggerates differences between layers. The slab's free faces can set its gap. The melt's height is fixed by an assumed volume for each oxide, which the added thickness mostly repeats.", "note": "This is one small glass. Its step scatters from glass to glass by 0.6 to 1.2 V, depending on the layer, so only the mean of many is a prediction. A state's shares are as our DFT code divides it among the atoms, and another division would give other shares.", "caution": "Some of these results are doubtful; see the notes after them.", "zero_of_the_shifts": "The blank only adds HfO₂ to HfO₂, which should shift nothing, yet its vacuum step lies 0.26 ± 0.05 V from that of the stack with no layer, for an unknown cause. So the zero of these shifts is unsure by about that much, and those from the blank were mostly more negative than the measured ones.", "threshold_shift_of_all_cells_V": {"mean": -0.465, "standard_error": 0.071, "cells": 128, "mean_from_the_stack_with_no_layer": -0.201}, "r2SCAN": {"vacuum_step_hafnia_less_silica_eV": -1.95, "slab_gap_eV": 3.886, "highest_filled_state_shares": {"Si": 0.02, "O": 0.92, "Hf": 0.0, "Pm": 0.01, "Lu": 0.05}, "lowest_empty_state_shares": {"Si": 0.0, "O": 0.44, "Hf": 0.4, "Pm": 0.16, "Lu": 0.0}, "threshold_shift_V": -0.355, "largest_force_left_eV_per_angstrom": 0.192, "dopants": {"Lu": {"effective_coordination_number": 5.04, "oxygen_bond_angstrom": 2.179, "share_of_its_oxygens_on_Si": 0.75, "share_of_its_oxygens_on_Hf": 0.42}, "Pm": {"effective_coordination_number": 5.18, "oxygen_bond_angstrom": 2.382, "share_of_its_oxygens_on_Si": 0.44, "share_of_its_oxygens_on_Hf": 0.72}}, "Si_O_Si_bridges": 38, "oxygens_on_one_Si": 20, "O_O_bonds": 0}, "structure_from_the_learned_potentials": {"cell_angstrom": [10.5, 10.5, 29.0], "elements": "Si O Si Si Si O O Si O O Si O O O O O Si O Si O O O O Si O Si Si O O O O Si O O O Si Si Si O O O Si Si Si Si O Si O O O O O O Si O O Si O O O O O O O O O Si O O Si O O Hf Hf O O O O Hf O Hf O O O O O O O Hf O O O O Hf Hf O O O Hf Hf O O Hf Hf O O O Hf O O O O O O O Hf Hf O Hf O O O O O O O O Hf O Hf O Hf Hf O O Hf O Hf O Hf O Hf Hf O O O O Pm O O O O Lu Pm Pm O O O O Pm O Pm Lu Pm", "tags": "00010100000110000111010101100011010000111011011010101100001101001110101121222121112211121121222212212221221122112221221111221112121121122122111111111111111111111111", "positions_angstrom": [[4.517, 4.554, 6.05], [3.075, 4.313, 6.743], [4.161, 9.939, 6.067], [8.119, 4.038, 12.812], [8.043, 7.101, 6.133], [3.967, 0.575, 10.204], [4.951, 3.144, 5.394], [3.866, 0.668, 8.548], [1.1, 3.578, 8.41], [8.564, 9.489, 8.499], [5.426, 1.963, 6.41], [1.23, 7.111, 11.6], [9.303, 6.332, 14.248], [9.339, 2.092, 8.138], [1.422, 2.11, 6.303], [8.844, 5.83, 5.536], [1.598, 0.598, 6.883], [5.794, 7.632, 14.554], [2.752, 0.445, 11.39], [7.44, 9.885, 11.031], [9.036, 8.365, 6.195], [4.181, 2.757, 12.714], [6.899, 2.22, 6.976], [10.341, 5.147, 14.188], [2.257, 0.732, 8.362], [6.295, 5.703, 11.068], [8.8, 9.788, 10.11], [7.51, 6.721, 7.63], [4.508, 1.939, 7.764], [8.569, 0.456, 6.241], [2.9, 5.043, 11.839], [2.206, 6.302, 12.562], [5.689, 4.797, 7.157], [0.997, 7.736, 15.709], [2.621, 10.382, 5.848], [6.006, 6.187, 7.929], [9.541, 4.578, 6.252], [8.461, 1.982, 6.757], [7.707, 5.216, 11.717], [6.057, 6.139, 9.542], [0.157, 4.467, 15.616], [9.264, 9.726, 7.031], [4.254, 4.298, 12.368], [8.778, 0.691, 15.595], [1.624, 3.633, 6.857], [1.78, 1.682, 11.603], [0.523, 8.594, 11.499], [5.227, 0.574, 5.596], [7.974, 2.524, 12.212], [0.638, 4.596, 5.992], [9.802, 8.502, 10.476], [5.017, 7.252, 7.208], [3.348, 7.328, 13.237], [4.947, 6.821, 13.447], [9.304, 4.631, 7.885], [4.519, 5.859, 5.059], [5.155, 7.275, 5.582], [0.322, 10.137, 7.076], [7.638, 0.217, 14.456], [4.087, 6.233, 16.251], [6.736, 7.377, 5.198], [4.73, 5.208, 13.655], [4.384, 8.617, 5.161], [4.37, 9.854, 7.707], [9.531, 2.109, 15.585], [9.849, 3.612, 10.316], [0.662, 8.07, 17.255], [8.979, 3.137, 5.735], [5.728, 6.932, 12.008], [10.008, 3.449, 8.77], [3.594, 0.217, 12.807], [9.776, 9.933, 15.656], [3.668, 2.843, 22.421], [3.197, 0.109, 17.511], [8.911, 1.432, 21.936], [3.67, 1.471, 23.895], [1.921, 3.961, 22.119], [1.308, 6.709, 17.905], [0.169, 2.846, 22.416], [7.068, 2.474, 20.328], [5.286, 1.83, 19.464], [9.444, 0.396, 19.062], [5.416, 1.432, 21.935], [3.666, 6.73, 23.866], [3.254, 5.313, 19.821], [1.736, 3.993, 17.643], [4.905, 1.361, 17.422], [1.923, 9.218, 22.107], [5.384, 5.214, 19.827], [5.514, 1.568, 14.724], [7.168, 4.291, 23.939], [3.602, 2.732, 20.28], [3.665, 4.288, 23.941], [0.171, 8.101, 22.387], [5.416, 5.439, 23.505], [8.917, 3.958, 22.124], [1.582, 1.152, 14.851], [3.674, 9.527, 23.925], [8.921, 0.176, 23.513], [3.533, 1.782, 14.343], [5.416, 3.959, 22.129], [0.17, 4.291, 23.934], [7.171, 8.097, 22.391], [5.686, 7.177, 16.73], [0.168, 6.731, 23.859], [5.414, 6.686, 21.913], [6.447, 0.072, 19.157], [8.909, 2.233, 19.646], [5.426, 9.215, 22.11], [1.92, 6.69, 21.909], [0.608, 5.266, 20.018], [1.379, 5.704, 13.842], [7.166, 1.473, 23.896], [0.172, 9.528, 23.925], [0.17, 1.472, 23.886], [8.119, 9.557, 18.33], [3.672, 8.098, 22.389], [7.166, 6.731, 23.868], [5.881, 0.14, 16.111], [3.513, 8.123, 20.309], [1.83, 9.569, 11.252], [7.721, 0.88, 16.907], [8.912, 6.687, 21.91], [7.175, 9.528, 23.93], [1.704, 1.431, 17.803], [3.808, 0.107, 19.462], [3.774, 10.401, 15.554], [1.92, 5.439, 23.498], [7.352, 8.343, 19.773], [7.166, 2.845, 22.422], [0.413, 8.209, 20.282], [5.233, 8.897, 19.493], [8.918, 5.439, 23.5], [5.549, 3.689, 18.574], [7.233, 5.291, 20.29], [5.423, 0.177, 23.514], [1.924, 1.434, 21.934], [0.999, 2.595, 16.2], [8.921, 9.216, 22.108], [1.924, 0.177, 23.511], [7.218, 5.949, 16.964], [1.912, 6.859, 19.846], [1.904, 3.779, 19.565], [5.353, 6.924, 18.78], [8.897, 3.599, 18.282], [7.102, 8.908, 16.585], [0.321, 2.54, 20.283], [1.175, 0.035, 20.001], [4.763, 9.076, 17.5], [9.674, 0.568, 10.513], [9.615, 8.177, 17.776], [1.638, 9.268, 17.815], [2.171, 5.536, 16.155], [1.738, 9.438, 14.323], [8.466, 8.313, 14.4], [7.42, 4.149, 14.239], [10.423, 8.967, 12.972], [5.359, 4.379, 11.204], [9.809, 4.086, 13.049], [8.948, 6.104, 19.315], [2.705, 3.364, 15.297], [6.362, 0.925, 12.34], [10.234, 2.157, 11.631], [7.33, 3.752, 16.473]]}, "structure_after_r2SCAN": {"cell_angstrom": [10.5, 10.5, 29.0], "elements": "Si O Si Si Si O O Si O O Si O O O O O Si O Si O O O O Si O Si Si O O O O Si O O O Si Si Si O O O Si Si Si Si O Si O O O O O O Si O O Si O O O O O O O O O Si O O Si O O Hf Hf O O O O Hf O Hf O O O O O O O Hf O O O O Hf Hf O O O Hf Hf O O Hf Hf O O O Hf O O O O O O O Hf Hf O Hf O O O O O O O O Hf O Hf O Hf Hf O O Hf O Hf O Hf O Hf Hf O O O O Pm O O O O Lu Pm Pm O O O O Pm O Pm Lu Pm", "tags": "00010100000110000111010101100011010000111011011010101100001101001110101121222121112211121121222212212221221122112221221111221112121121122122111111111111111111111111", "positions_angstrom": [[4.517, 4.554, 6.05], [3.075, 4.313, 6.743], [4.161, 9.939, 6.067], [7.99, 3.724, 12.772], [8.043, 7.101, 6.133], [3.959, 0.49, 10.185], [4.951, 3.144, 5.394], [3.866, 0.668, 8.548], [1.1, 3.578, 8.41], [8.564, 9.489, 8.499], [5.426, 1.963, 6.41], [1.363, 6.753, 11.303], [9.252, 6.016, 14.275], [9.339, 2.092, 8.138], [1.422, 2.11, 6.303], [8.844, 5.83, 5.536], [1.598, 0.598, 6.883], [5.834, 7.186, 14.363], [2.75, 0.148, 11.311], [7.582, 9.472, 11.12], [9.036, 8.365, 6.195], [4.337, 2.295, 12.538], [6.899, 2.22, 6.976], [10.26, 4.816, 14.121], [2.257, 0.732, 8.362], [6.213, 5.413, 10.977], [8.872, 9.548, 10.109], [7.51, 6.721, 7.63], [4.508, 1.939, 7.764], [8.569, 0.456, 6.241], [2.864, 4.554, 11.701], [2.167, 5.854, 12.35], [5.689, 4.797, 7.157], [1.207, 7.281, 15.394], [2.621, 10.382, 5.848], [6.006, 6.187, 7.929], [9.541, 4.578, 6.252], [8.461, 1.982, 6.757], [7.584, 4.955, 11.735], [6.085, 6.012, 9.51], [0.202, 4.07, 15.474], [9.264, 9.726, 7.031], [4.265, 3.841, 12.17], [8.881, 0.227, 15.292], [1.624, 3.633, 6.857], [1.754, 1.302, 11.788], [0.656, 8.242, 11.263], [5.227, 0.574, 5.596], [7.899, 2.259, 12.051], [0.638, 4.596, 5.992], [9.907, 8.242, 10.27], [5.017, 7.252, 7.208], [3.269, 6.854, 13.172], [4.894, 6.385, 13.333], [9.304, 4.631, 7.885], [4.519, 5.859, 5.059], [5.155, 7.275, 5.582], [0.322, 10.137, 7.076], [7.789, -0.186, 14.098], [4.316, 5.578, 15.958], [6.736, 7.377, 5.198], [4.733, 4.761, 13.447], [4.384, 8.617, 5.161], [4.37, 9.854, 7.707], [9.775, 1.556, 15.174], [9.887, 3.504, 10.329], [0.778, 7.553, 16.935], [8.979, 3.137, 5.735], [5.556, 6.614, 11.868], [10.008, 3.449, 8.77], [3.591, -0.241, 12.68], [9.764, 9.38, 15.4], [3.72, 2.166, 22.061], [3.147, -0.333, 17.09], [8.963, 0.755, 21.576], [3.722, 0.794, 23.535], [1.973, 3.284, 21.759], [1.6, 6.274, 17.536], [0.221, 2.17, 22.056], [7.142, 1.787, 19.965], [5.341, 1.21, 19.123], [9.573, -0.285, 18.747], [5.469, 0.756, 21.575], [3.718, 6.054, 23.506], [3.323, 4.605, 19.539], [1.959, 3.583, 17.285], [4.859, 0.841, 17.102], [1.975, 8.541, 21.747], [5.454, 4.64, 19.501], [5.62, 1.06, 14.542], [7.221, 3.615, 23.58], [3.69, 2.076, 19.948], [3.717, 3.612, 23.581], [0.224, 7.424, 22.027], [5.469, 4.762, 23.145], [8.969, 3.281, 21.764], [1.955, 0.451, 15.275], [3.726, 8.85, 23.565], [8.973, -0.5, 23.153], [3.669, 1.244, 14.167], [5.468, 3.282, 21.769], [0.223, 3.614, 23.574], [7.223, 7.421, 22.031], [5.856, 6.599, 16.462], [0.22, 6.054, 23.499], [5.466, 6.009, 21.553], [6.49, -0.544, 18.636], [8.993, 1.55, 19.287], [5.478, 8.539, 21.75], [1.973, 6.014, 21.549], [0.65, 4.589, 19.537], [1.256, 5.3, 13.572], [7.218, 0.796, 23.536], [0.225, 8.852, 23.565], [0.222, 0.795, 23.526], [8.268, 8.872, 18.007], [3.725, 7.422, 22.029], [7.218, 6.054, 23.508], [5.947, -0.455, 15.952], [3.545, 7.485, 19.962], [1.912, 9.264, 10.974], [7.826, 0.476, 16.568], [8.965, 6.01, 21.55], [7.227, 8.851, 23.57], [1.837, 1.132, 17.838], [3.787, -0.521, 19.09], [3.997, 9.736, 15.214], [1.972, 4.762, 23.138], [7.44, 7.72, 19.419], [7.218, 2.168, 22.062], [0.5, 7.552, 19.926], [5.223, 8.317, 19.123], [8.97, 4.762, 23.14], [5.631, 3.079, 18.236], [7.297, 4.621, 19.958], [5.476, -0.5, 23.154], [1.976, 0.758, 21.574], [1.097, 2.197, 16.026], [8.973, 8.539, 21.748], [1.976, -0.5, 23.151], [7.335, 5.348, 16.917], [1.978, 6.135, 19.504], [1.984, 3.031, 19.164], [5.379, 6.358, 18.486], [9.003, 2.961, 17.949], [7.234, 8.366, 16.256], [0.357, 1.891, 19.964], [1.308, -0.631, 19.675], [4.814, 8.491, 17.15], [9.715, 0.332, 10.553], [9.734, 7.475, 17.458], [1.581, 8.883, 17.473], [2.33, 5.09, 15.768], [1.9, 8.938, 14.101], [8.535, 8.026, 13.938], [7.305, 3.716, 14.2], [10.593, 8.535, 12.769], [5.307, 4.062, 10.96], [9.658, 3.78, 13.004], [9.004, 5.453, 18.975], [2.621, 2.874, 14.859], [6.472, 0.605, 12.281], [10.219, 1.978, 11.61], [7.29, 3.189, 16.387]]}, "notes_on_the_results": {"known_limit": "Where our DFT code holds a lanthanide's 4f shell in the core, it uses pslibrary's PAW files with an added f projector. That projector was set by agreement with VASP, so a repeat in VASP isn't wholly independent. "}, "run_times": ["melt and quench of 2 cells with the learned potential PET-MAD, 64 runs (164 atoms): 3,929 to 6,379 s each on 4 vCPUs (AMD EPYC).", "r²SCAN relaxation in our DFT code, 128 runs (164 atoms): 197 to 1,053 s each on 16 vCPUs (AMD EPYC, Intel Xeon).", "HSE06 single point in our DFT code, 4 runs (164 atoms): 778 to 956 s each on 16 vCPUs (AMD EPYC, Intel Xeon)."]}